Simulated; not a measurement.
{"formula": "Ag2HgI4", "space_group": "P-42m", "property": "point defect", "of": {"defect": "I vacancy"}, "method": {"name": "HSE06 supercell at one k-point, with the atoms held where r²SCAN+rVV10 left them after a search in PBEsol, and corrected for its size", "program": "VASP 6.6.1, with our DFT code for the band gap and the permittivities, and pydefect 0.10.1 for the correction", "known_error": "Seven anion vacancies' levels were 0.5 eV from measured ones on average."}, "notes": ["Charges from +1 to −1 were calculated, in a supercell of 56 atoms whose images lie 12.7 Å apart. There, at one mean-value k-point, away from Γ, VASP relaxed seven defect structures with PBEsol, and then, with r²SCAN+rVV10, the best at each charge that the defect held. A relaxation stops, often at its first step in the second functional, once it is predicted to gain under 4 meV more in the first or 8 meV in the second, and that gain is counted. One that runs out of steps may have up to 50 meV left. The size correction (after Kumagai and Oba) uses a static permittivity of 8.7 to 9.2 by axis.", "Only the nearest neighbours are listed, so longer bonds may be left out.", "The remaining notes are on the crystal's structure and ground state.", "r²SCAN+rVV10 puts Cu's and Ag's filled d levels too high, so such a compound's gap is typically 1 to 2 eV too narrow, and can close.", "With spin–orbit coupling a gap in r²SCAN+rVV10 is usually too narrow, so it needn't be nearer the real one than the gap without."], "caution": "Some of these results are doubtful; see the notes after them.", "structure": {"cell": {"a": 6.369, "c": 6.322}, "sites": [["Ag", "2e", 0.5, 0, 0], ["Hg", "1b", 0.5, 0.5, 0.5], ["I", "4n", 0.2319, 0.2319, 0.2668]], "relaxed_in": "r²SCAN+rVV10", "starting_structure": "a calculated one from the Materials Project"}, "values": {"host_band_gap_eV": 2.03, "stable_charges": [1, -1], "transition_levels": [{"charges": "+1/-1", "above_valence_band_eV": 1.19, "below_conduction_band_eV": 0.84}]}, "ground_state": {"method": "r²SCAN+rVV10", "program": "our DFT code", "energy_above_hull_meV_per_atom": 9, "magnetic_order": "none"}, "notes_on_the_results": {"notes": ["VASP then ran HSE06 on three of the defect's structures and on the perfect cell, with the atoms held. Those are the states that were stable in r²SCAN or might become so, and the hybrid hasn't tested any other charge. The valence-band top is the perfect cell's highest level, moved by r²SCAN's step from its k-point to the true top, and the gap of 2.0 eV is HSE06's by our DFT code. These values leave out spin–orbit coupling, which narrows the ground state's gap by 0.22 eV.", "As the Fermi level rises through the gap, the defect's charge goes from +1 to −1. (+1/−1) lies 1.19 eV above the valence-band top and 0.84 eV below the conduction-band bottom. It takes more than one electron at once (negative U), and there the charge 0 lies 0.71 eV higher.", "Counting from the valence-band top, the study from r²SCAN+rVV10's energies, in the same gap, has (+1/−1) at 0.96 eV.", "At a charge of +1, one Hg atom nearby moves 1.0 Å away from the site, and then has 3 I at 2.72 to 2.78 Å. At a charge of −1, one Hg atom nearby moves 1.3 Å towards the site, and then has 2 Ag at 2.75 Å and 3 I at 3.18 to 3.25 Å.", "Another form of this crystal is 4 meV per atom lower, so this one may be unstable to a distortion that this supercell can't hold."]}, "run_times": {"this_property": ["Our DFT code, r²SCAN single point, 2 runs (7 atoms): 8 s (36 k-points) and 16 s (150 k-points) on 4 vCPUs (AMD EPYC).", "Our DFT code, r²SCAN single point with band energies, 2 runs (7 atoms, 36 k-points): 8 s (bands at 3 k-points) and 19 s (bands at 46 k-points) on 4 vCPUs (AMD EPYC).", "Our DFT code, HSE06 single point with band energies (7 atoms, 54 k-points, bands at 2 k-points): 78 s on 16 vCPUs (Intel Xeon).", "Our DFT code, r²SCAN single point with band energies (7 atoms, 5×5×5 k-mesh, bands at 4 k-points): 14 s on 4 vCPUs (Intel Xeon).", "Our DFT code, r²SCAN DFPT Γ-point phonons, permittivity and Born charges with their ground state (7 atoms, 5×5×5 k-mesh, further k-points of its own for the field's response): 60 s on 16 vCPUs (Intel Xeon).", "pydefect, finite-size charge corrections, 8 runs: 1 to 2 s each on 4 vCPUs, summing to 13 s.", "Its runs, timed or not, include those on the perfect crystal, and the semilocal search for the defect's structures."]}}